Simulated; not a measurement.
{"formula": "SnB4O7", "space_group": "Pmn2_1", "property": "refractive index and optical absorption", "method": {"name": "r²SCAN by independent particles, moved to HSE06's gap, without excitons, local fields, phonons or spin–orbit coupling", "program": "dft", "known_error": "In our tests on 54 crystals with direct gaps over 1.2 eV, it missed the refractive index measured below the gap by 3% on average, while Abbe numbers were about a quarter too high, and absorption near the edge was often only half the measured."}, "notes": ["The remaining notes are on the crystal's structure and ground state.", "The measured crystal that matches it was made under high pressure, and may be only metastable at normal pressure.", "The gap in r²SCAN is typically 20 to 30% too narrow, by our tests."], "structure": {"cell": {"a": 10.873, "b": 4.451, "c": 4.237}, "sites": [["Sn", "2a", 0, 0.1712, 0], ["B", "4b", 0.1226, 0.6721, 0.4445], ["B", "4b", 0.2489, 0.8239, 0.9137], ["O", "2a", 0, 0.7679, 0.3354], ["O", "4b", 0.1382, 0.7273, 0.7739], ["O", "4b", 0.143, 0.359, 0.364], ["O", "4b", 0.2189, 0.8713, 0.2679]], "relaxed_in": "r²SCAN", "starting_structure": "a measured one from the Crystallography Open Database"}, "values": {"refractive_index_at_long_wavelengths": 1.91, "electronic_permittivity": 3.65, "refractive_index_at_589_nm": 1.94, "refractive_index_at_589_nm_by_polarisation": {"along a": 1.96, "along b": 1.94, "along c": 1.93}, "birefringence_at_long_wavelengths": 0.028, "birefringence_at_589_nm": 0.033, "abbe_number": 41, "onset_of_direct_absorption_at_1_per_μm_eV": 5.46, "onset_above_band_gap_eV": 0.66, "onset_of_direct_absorption_at_10_per_μm_eV": 5.83, "direct_absorption_at_589_nm_per_μm": 0, "efficiency_of_an_ideal_solar_cell_0.5_μm_thick_by_direct_absorption_percent": 0.0}, "ground_state": {"method": "r²SCAN", "program": "dft", "energy_above_hull_meV_per_atom": 0, "magnetic_order": "none"}, "notes_on_the_results": {"notes": ["Every transition is moved up by 0.74 eV, which makes the least direct gap 5.45 eV, as in HSE06. The band gap in HSE06 is 4.80 eV, and without phonons nothing is absorbed between the two.", "The transition across r²SCAN's least direct gap, at Γ, is allowed: its Kane energy 2|p|²/m is 1.8 eV, as a mean over polarisations (5.3 along a, 0.00 along b and 0.00 along c).", "Some polarisation reaches 1 per μm at 5.45 eV, and at 5.97 eV all of them do, a spread of 0.52 eV. By axis, it is first reached at 5.45 eV along a, 5.91 eV along b and 5.97 eV along c.", "Up to 12 eV, the mean ε₂, smoothed, has peaks of 5.0 at 6.6 eV and 2.9 at 9.1 eV.", "The onsets share the error of HSE06's gap. In our tests on crystals other than halides to which it gave 4 to 6 eV, HSE06 missed 14 measured band gaps by 0.4 eV on average, nearly always too narrow, and 28 edges of absorption by as much, either way."]}, "run_times": {"this_property": ["HSE06 single point with band energies (24 atoms, 36 k-points, bands at 1 k-point): 29 s on 16 vCPUs (AMD EPYC).", "r²SCAN single point with independent-particle optics, 2 runs (24 atoms, 80 k-points): 13 s (1 k-point for the optics, 38 empty bands) and 3.8 min (54 empty bands) on 4 vCPUs (AMD EPYC).", "Together these used 24 vCPU-minutes."]}}